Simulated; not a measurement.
{"material": "amorphous Si₈₁Mg₁₉ oxynitride with 9% N", "nominal_atomic_percent": {"Mg": 6.95, "N": 5.71, "O": 57.69, "Si": 29.65}, "how_its_cells_were_made": "The learned potential PET-MAD-S 1.6 cooled 6 melts of about 101 atoms (starting temperature 3900 to 4300 K) at 85 to 95 K/ps, with its pressure corrected to DFT's, to 45% of their starting temperature, and then to 300 K in a few ps. VASP, in r²SCAN+rVV10 without spin, then relaxed each glass's atoms and volume at 0 K. Springs kept the hot anions from pairing. So fast a quench leaves more disorder than a real glass has, and the composition may really crystallise or unmix.", "cell": "Number 4 of 6. One cell's values scatter about the glass's.", "atoms_in_the_cell": {"Mg": 7, "N": 6, "O": 60, "Si": 31}, "structure": {"method": "A learned potential's quench, last relaxed in r²SCAN+rVV10 by our DFT code.", "cubic_cell_side_angstrom": 10.998, "positions_angstrom": {"Mg": [[2.43, 4.69, 0.58], [8.59, 2.55, 7.99], [5.69, 7.35, 7.18], [5.73, 10.15, 9.04], [2.59, 1.27, 7.37], [1.14, 8.94, 6.84], [5.6, 9.11, 1.39]], "N": [[5.1, 0.04, 7.31], [2.2, 1.15, 0.59], [10.73, 3.97, 4.15], [10.93, 0.6, 9.97], [10.59, 8.7, 5.57], [5.92, 4.01, 4.53]], "O": [[4.39, 6.84, 8.98], [5.07, 4.76, 2.15], [4.94, 4.26, 8.81], [6.42, 5.34, 6.89], [7.23, 6.38, 2.21], [0.63, 3.34, 0.33], [7.01, 2.34, 10.58], [6.59, 8.35, 8.63], [1.03, 7.45, 3.67], [2.1, 9.97, 9.75], [9.4, 7.61, 3.28], [0.25, 8.09, 10.05], [6.3, 2.45, 2.05], [8.54, 2.42, 4.44], [1.01, 2.24, 7.25], [3.79, 3.36, 0.22], [8.99, 7.09, 9.03], [5.12, 6.97, 0.68], [10.8, 5.59, 10.33], [4.9, 9.16, 10.52], [10.84, 9.81, 3.26], [10.51, 10.18, 7.67], [1.04, 9.57, 1.07], [10.38, 3.48, 8.87], [4.23, 2.2, 6.12], [3.79, 0.13, 4.79], [4.2, 2.37, 3.33], [6.12, 6.86, 5.04], [5.32, 8.85, 3.23], [8.83, 9.58, 9.58], [9.64, 3.37, 6.56], [2.72, 7.75, 10.91], [6.51, 2.6, 7.34], [4.87, 1.01, 10.96], [3.37, 5.2, 7.09], [8.55, 0.81, 8.51], [6.69, 5.01, 0.08], [2.48, 5.13, 9.68], [2.06, 2.35, 4.8], [2.31, 5.85, 2.05], [7.59, 8.85, 1.78], [9.0, 0.08, 5.67], [4.66, 8.72, 5.86], [0.13, 1.12, 2.11], [9.07, 3.81, 0.1], [2.58, 10.27, 6.86], [9.27, 7.19, 0.67], [8.35, 8.87, 7.01], [8.33, 5.07, 5.05], [0.74, 4.91, 6.99], [1.76, 3.22, 2.48], [2.81, 1.42, 9.3], [7.62, 4.13, 8.88], [2.08, 5.12, 4.66], [3.63, 7.03, 4.08], [8.02, 0.08, 3.29], [9.49, 10.44, 1.13], [1.94, 7.25, 6.49], [6.84, 0.05, 0.99], [6.55, 1.01, 5.24]], "Si": [[6.2, 1.54, 0.73], [10.95, 10.51, 1.84], [1.14, 2.17, 1.42], [8.08, 10.41, 1.85], [10.51, 4.02, 10.39], [5.66, 1.42, 6.53], [5.42, 3.44, 3.09], [3.56, 1.76, 4.66], [3.5, 1.89, 10.78], [7.58, 3.84, 10.51], [1.28, 3.59, 4.02], [8.21, 8.47, 8.58], [9.58, 9.72, 6.36], [9.76, 10.89, 9.02], [3.66, 5.31, 8.69], [1.51, 8.82, 10.72], [6.0, 5.75, 1.33], [4.94, 7.89, 4.41], [9.34, 3.76, 4.94], [0.1, 3.48, 7.37], [2.26, 6.43, 3.48], [10.05, 7.02, 10.27], [8.44, 7.45, 2.02], [1.99, 5.7, 6.35], [4.04, 10.24, 6.2], [6.71, 5.26, 5.18], [6.26, 4.11, 7.94], [1.54, 0.5, 10.09], [4.27, 7.67, 10.43], [10.72, 8.35, 3.98], [8.06, 0.92, 4.67]]}}, "density": {"method": "The volume that VASP's r²SCAN+rVV10 gave after the learned potential's quench.", "known_error": "It was 4% from the measured density (root mean square) in 45 oxide glasses and dense films.", "g_per_cm3": 2.6}, "thermal_conductivity": {"method": "Calculated by the harmonic theory of Allen and Feldman, in r²SCAN+rVV10 without spin, by our plane-wave PAW DFT code. That relaxed the cell's atoms again at its volume, to 0.003 eV/Å, and found its force constants by perturbation theory, at 500 eV and Γ. They were interpolated to 4×4×4 wavevectors, with the long-ranged forces of the Born charges. A mode's diffusivity sums its couplings to the others by the heat flux, and we gave that sum's delta function a Gaussian's standard deviation of 1.4 meV, which is four spacings of the lower half of the modes. The modes have Bose–Einstein statistics, and the structure is frozen at every temperature. Anharmonicity, the long free paths of sound waves, any electrons' heat and a film's interfaces are left out.", "known_error": "It usually reads low, and it failed its check on films. For about 55 bulk oxide glasses at room temperature, it gave a median 0.8 of the measured value, and 0.65 to 1.1 for eight in ten. About a quarter of those were measured as diffusivities, which we multiplied by our own heat capacities. For 19 oxide and nitride films the median was 0.8 too, but that range was 0.5 to 1.6, and it predicted the changes between one laboratory's films no better than assuming none. In–Zn and In–Ga–Zn oxides read 0.45 to 0.75, and no oxide of Hf or Zr could be checked. Other temperatures are nearly unchecked, and the cold values can be much lower still, as Si₃N₄'s was at 100 K.", "at_300_k_w_per_m_k": 1.08, "along_x_y_and_z_at_300_k_w_per_m_k": [1.14, 1.09, 1.0], "by_temperature_w_per_m_k": {"100 K": 0.511, "150 K": 0.733, "200 K": 0.888, "250 K": 0.998, "300 K": 1.08, "400 K": 1.19, "500 K": 1.25, "600 K": 1.29}}, "dielectric_response": {"method": "Perturbation theory in r²SCAN+rVV10 by our DFT code, on a shifted 2×2×2 mesh, with the ions' part from the harmonic modes at Γ. One soft mode can dominate that part in a cell.", "known_error": "These weren't themselves checked against measurements. In 356 oxide cells both constants were a median 2% above those of a method in VASP, whose static constant erred by about 25% against measured oxides. That one was 1.6 to 1.8 times too high for five of nine films with much La or Zr, and only 0.4 to 0.6 of the four highest measured constants, those of Nb₂O₅, SrTa₂O₆, LaLuO₃ and a bismuth borate.", "electronic_dielectric_constant": 2.54, "static_dielectric_constant": 6.07, "mean_born_charges_e": {"Mg": 2.09, "N": -1.94, "O": -1.72, "Si": 3.23}}, "run_times": ["r²SCAN+rVV10 relaxation, perturbation theory with a field and Allen–Feldman sums in our DFT code (104 atoms): 412 s on 16 vCPUs (AMD EPYC)."]}